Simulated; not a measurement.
{"formula": "C2H8BiGeNS4", "space_group": "P2_1", "property": "refractive index and optical absorption", "method": {"name": "r²SCAN with spin–orbit coupling, by independent particles, with the shift that would give HSE06's gap without the coupling, and without excitons, local fields or phonons", "program": "dft", "known_error": "In our tests it missed 15 measured gaps of compounds of Tl, Pb or Bi by 0.4 eV on average, mostly too low, and eight refractive indices were 4% too high."}, "notes": ["Each transition is smeared by 0.1 eV, which limits how well an onset is placed.", "Local fields would lower the index and the absorption most for light polarised perpendicular to its layers. In our tests on four layered semiconductors, that index less the one within the layers was 0.2 to 0.6 too high, so a large birefringence may be half the real one, and a small one many times too small or of the wrong sign.", "The remaining notes are on the crystal's structure and ground state.", "Without spin–orbit coupling, the gap in r²SCAN+rVV10 of a compound of Pb, Bi or Po can be far wider than the real one, as it is in PbTe and Bi₂Te₃.", "With spin–orbit coupling a gap in r²SCAN+rVV10 is usually too narrow, so it needn't be nearer the real one than the gap without."], "values": {"refractive_index_at_long_wavelengths": 2.37, "electronic_permittivity": 5.6, "refractive_index_at_589_nm": 2.61, "refractive_index_at_589_nm_by_polarisation": {"nearly perpendicular to the ab plane": 2.5, "along b": 2.65, "at 7° from a": 2.68}, "birefringence_at_long_wavelengths": 0.096, "birefringence_at_589_nm": 0.178, "abbe_number": null, "onset_of_direct_absorption_at_1_per_μm_eV": 2.53, "onset_above_band_gap_eV": 0.1, "onset_of_direct_absorption_at_10_per_μm_eV": 2.75, "direct_absorption_at_589_nm_per_μm": 0, "efficiency_of_an_ideal_solar_cell_0.5_μm_thick_by_direct_absorption_percent": 11.3}, "structure": {"cell": {"a": 6.663, "b": 6.853, "c": 10.616, "beta": 106.26}, "sites": [["N", "2a", 0.1873, -0.0084, 0.3591], ["H", "2a", -0.0143, 0.1968, 0.4054], ["H", "2a", 0.033, 0.4556, 0.5349], ["H", "2a", 0.1404, 0.5113, 0.7052], ["H", "2a", 0.1743, 0.8492, 0.3222], ["H", "2a", 0.2176, 0.0811, 0.2882], ["H", "2a", 0.3656, 0.1456, 0.5241], ["H", "2a", 0.3506, 0.8899, 0.5471], ["H", "2a", 0.5104, -0.0158, 0.4507], ["Bi", "2a", 0.2644, 0.0789, 0.958], ["Ge", "2a", 0.2843, 0.5006, 0.1564], ["C", "2a", 0.0152, 0.5421, 0.617], ["C", "2a", 0.3664, 1.0033, 0.4786], ["S", "2a", 0.073, 0.5396, 0.2798], ["S", "2a", 0.0939, 0.4411, 0.9493], ["S", "2a", 0.4827, 0.2393, 0.1978], ["S", "2a", 0.4888, 0.7587, 0.1698]], "relaxed_in": "r²SCAN+rVV10", "starting_structure": "a calculated one from the Materials Project"}, "ground_state": {"method": "r²SCAN+rVV10", "program": "dft", "energy_above_hull_meV_per_atom": 24, "magnetic_order": "none"}, "notes_on_the_results": {"notes": ["Every transition is moved up by 0.48 eV, which without the coupling would make the least direct gap 3.00 eV, as in HSE06. The coupling narrows r²SCAN's least direct gap by 0.46 eV, to 2.05 eV, which the shift makes 2.53 eV. It narrows r²SCAN's band gap by 0.42 eV, and the same change turns the 2.84 eV in HSE06 into 2.43 eV.", "All polarisations reach 1 per μm together, at 2.53 eV.", "Up to 10 eV, the mean ε₂, smoothed by 0.1 eV, has peaks of 4.6 at 3.6 eV, 6.2 at 5.0 eV and 5.4 at 7.0 eV.", "The mean index rises by 0.3992 from 656 to 486 nm, for an Abbe number of 4.0, which doesn't count, since the crystal absorbs at or near those wavelengths.", "Sunlight (AM1.5G) offers 7.1 mA/cm² above the band gap of 2.43 eV, of which a film 500 nm thick on a mirror, with no reflection at its front, absorbs 5.8 by direct transitions. With only the radiative loss of a perfect absorber with that gap, a film's efficiency would be 11.3%.", "Without the coupling, by the same functional and shift, absorption would reach 1 per μm at 3.00 eV, which is 0.16 eV above its band gap of 2.84 eV; the spread between polarisations would be 0.22 eV; the index at 589 nm would be 2.48; the Abbe number would be 10.0; a film's efficiency would be 4.1%."]}, "run_times": {"this_property": ["r²SCAN single point (34 atoms, 24 k-points): 22 s on 4 vCPUs (AMD EPYC).", "r²SCAN single point (34 atoms, 90 k-points): 29 s on 16 vCPUs (AMD EPYC).", "r²SCAN single point with band energies, 3 runs (34 atoms, 24 k-points): from 16 s (bands at 34 k-points) to 27 s (bands at 77 k-points) on 16 vCPUs (AMD EPYC), summing to 65 s.", "HSE06 single point with band energies (34 atoms, 24 k-points, bands at 7 k-points): 73 s on 16 vCPUs (AMD EPYC).", "r²SCAN+SOC single point with band energies (34 atoms, 24 k-points, with a search for the band edges over many further k-points): 29 s on 16 vCPUs (AMD EPYC).", "r²SCAN+SOC single point with independent-particle optics (34 atoms, 60 k-points, 480-point k-mesh for the optics, 200 empty bands): 33 min on 32 vCPUs (AMD EPYC).", "r²SCAN single point with independent-particle optics, 2 runs (34 atoms, 100 empty bands): 5.6 min (60 k-points, 480-point k-mesh for the optics) and 7.7 min (36 k-points, k·p interpolation between the k-points) on 16 vCPUs (AMD EPYC).", "Together these used 22 vCPU-hours."]}}